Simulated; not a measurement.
{"formula": "KMn3FeO8", "space_group": "Cm", "property": "orbital make-up of the electronic states", "method": {"name": "r²SCAN+U (U = 1.7 eV on Mn and 2.5 eV on Fe), with Löwdin's projections of the states", "program": "our DFT code", "known_error": "In our tests on eleven compounds of Cr to Ni, VASP's U, which acts on other orbitals than our DFT code's, gave the d states 1 to 9 points more of the valence edge, in one made the lowest empty state another band's, and moved the d states' centre up by up to 0.4 eV and the anion's p down by up to 0.6 in the five where those were compared, while another choice of orbitals often changes a share by 10 to 60% of itself."}, "notes": ["Our DFT code projects the states on free atoms' orbitals, made orthogonal by Löwdin's method, and our own script averages over energy, so counts and shares are approximate.", "A shell's centre is the mean energy of the middle 80% of its filled states, over all its element's atoms, and its marks are the means around their 10% and 90% points. Its count includes its share of the bonds, so a formally empty shell has one too.", "What a shell has below the lowest energy that is counted, as in the 2s bands of N, O and F, is left out, so its count can be short.", "Energies are from the valence-band top, and states are counted down to −12 eV, or −17 for K 3p. A shell may have gaps between its marks, so its centre is a mean and needn't be a level. Weight in a distant band can pull a mark far out, and the centre too.", "The U lowers the filled states of the shell that it acts on and raises the empty ones, so these figures depend on its size.", "The shares of the highest filled and the lowest empty state are means over any states that are degenerate with them. Those within 0.3 eV can differ, since a flatter band nearby can outweigh that state.", "The rest of the states lies in shells that aren't named, such as most elements' outer s, or in no orbital, as between the atoms. Most metals' empty p shells aren't projected on, so their neighbours' counts and shares take in part of that weight.", "The remaining notes are on the crystal's structure and ground state.", "In our tests on oxides, the gap in r²SCAN with a U missed measured ones by 0.5 eV on average, and was about as often too wide as too narrow.", "r²SCAN+U can choose the wrong magnetic order, or give one to a crystal that really has none."], "values": {"filled_shells": {"K 3p": {"electrons_per_atom": 6.0, "centre_eV": -12.46, "lower_mark_eV": -13.2, "upper_mark_eV": -12.1}, "Mn 3d": {"electrons_per_atom": 4.8, "centre_eV": -4.32, "lower_mark_eV": -6.4, "upper_mark_eV": -1.7}, "Fe 3d": {"electrons_per_atom": 5.6, "centre_eV": -5.57, "lower_mark_eV": -7.0, "upper_mark_eV": -1.7}, "O 2p": {"electrons_per_atom": 5.0, "centre_eV": -3.26, "lower_mark_eV": -6.0, "upper_mark_eV": -1.0}}, "shares_within_0.3_eV_of_the_valence_band_top_percent": {"O 2p": 76, "Fe 3d": 14, "Mn 3d": 8, "the rest": 2}, "shares_within_0.3_eV_of_the_conduction_band_bottom_percent": {"Mn 3d": 56, "O 2p": 29, "Fe 3d": 8, "the rest": 7}, "shares_of_the_highest_filled_state_percent": {"O 2p": 68, "Fe 3d": 18, "Mn 3d": 13, "the rest": 1}, "shares_of_the_lowest_empty_state_percent": {"Mn 3d": 52, "O 2p": 28, "Fe 3d": 13, "the rest": 8}}, "structure": {"cell": {"a": 13.709, "b": 2.905, "c": 9.698, "beta": 133.51}, "sites": [["K", "2a", 0, 0, 0], ["Mn", "2a", 0.1493, 0, 0.4765], ["Mn", "2a", 0.3378, 0, 0.1843], ["Mn", "2a", 0.8543, 0, 0.5216], ["Fe", "2a", 0.6638, 0, 0.8151], ["O", "2a", 0.035, 0, 0.7181], ["O", "2a", 0.3049, 0, 0.9626], ["O", "2a", 0.3503, 0, 0.3947], ["O", "2a", 0.3398, 0, 0.6397], ["O", "2a", 0.6579, 0, 0.3522], ["O", "2a", 0.6588, 0, 0.6078], ["O", "2a", 0.7141, 0, 0.0741], ["O", "2a", 0.9614, 0, 0.2897]], "relaxed_in": "r²SCAN+U (U = 1.7 eV on Mn and 2.5 eV on Fe)", "starting_structure": "a guess, made by putting other elements into another crystal's structure, and relaxing or resizing it with learned potentials"}, "ground_state": {"method": "r²SCAN+U", "program": "our DFT code", "energy_above_hull_meV_per_atom": 0, "magnetic_order": "antiferromagnetic"}, "notes_on_the_results": {"notes": ["The highest energy at which K 3p holds most of the states is −11.70 eV, and the next band begins 4.15 eV above that."]}, "run_times": {"this_property": ["Our DFT code, r²SCAN+U single point with density of states (26 atoms, 243 k-points, 1,444-point k-mesh for the density of states, spin-polarised): 7.8 min on 16 vCPUs (Intel Xeon)."]}}